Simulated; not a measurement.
{"property": "hyperfine couplings of a paramagnetic defect, as ESR and ENDOR would see them", "host": "α-Al₂O₃", "formula": "Al2O3", "defect": "Na on a site of Al", "symbol": "Na_Al", "charge": -1, "spin_S": "1/2", "method": "Every coupling is calculated by DFT, and not measured, in the plane-wave PAW program VASP 6.6.1 (a patched build), with the tensors as in Szász, Hornos, Marsman and Gali (Phys. Rev. B 88, 075202). Each is under its method's name: the screened hybrid HSE06; DD-PBE0, an unscreened hybrid with a share of 1/ε∞ = 0.322 of exact exchange (with ε∞ from r²SCAN in our DFT code); the meta-GGA r²SCAN; or the GGA PBEsol. With less exact exchange a trapped carrier tends to spread further. The cell has 190 sites, on r²SCAN's lattice from our DFT code, with the Γ point alone, a cutoff of 400 eV and the PAW files Al_GW, Na_pv and O. The starting structure and the spin came from an earlier search over sites, shapes and spins, in r²SCAN and HSE06 in our DFT code. HSE06 relaxed it at that spin, aiming at forces under 0.05 eV/Å. Each method was then made self-consistent at that one structure and spin, from HSE06's orbitals. The contact term includes VASP's perturbative term for the core's polarisation at O, which VASP finds with a GGA's potential in every method. It leaves out the frozen core's polarisation at Al and Na. The calculation is scalar-relativistic, with no spin–orbit coupling, and so has no g shift and no orbital term. It has no vibrations either. Nuclear spins, moments and abundances are from EasySpin's table, after Stone (IAEA INDC(NDS)-0658 and 0650).", "lab_check": "For nuclei other than transition-metal guests' own, the method passed its check against 73 measured couplings of 45 centres: HSE06's median error in a coupling's size was 7%, with 65 within 30%. DD-PBE0's was 7%, r²SCAN's 10% and PBEsol's 19%. HSE06's median error in 16 measured quadrupole couplings' sizes was 8%, and 58 of 71 centres had the point group of their source's model. Signs weren't checked, and many of the measured values were read from abstracts or from others' tables. Another 8 measured centres have no finished calculation.", "known_error": "In tests in HSE06 on a few centres, the largest coupling of the atom with the most spin changed by up to 7% in a cell twice as large (5 centres, in SiC, AlN, Si₃N₄ and HfO₂), by up to 3% with a higher cutoff and finer grids (9 centres), and by under 1% when relaxed further (10). In the first two of those tests, weaker couplings changed by up to 11% and 6%. All of those were at the Γ point. For five more centres in smaller cells of InGaZnO₄, In₂O₃ and ZnO, three of them at a mean-value point, the higher cutoff and finer grids changed none by over 4%. In narrower gaps the spin reaches further, and the errors are larger: for Se⁺ in Si, in PBEsol, 512 sites on a mesh changed the nearest Si's coupling by about 20%, and a weaker one by over a factor of two. Each PAW file was tested on a few small radicals or free ions, against all-electron X2C in PySCF in the same functional, with the coupling's operator by our own code. Each isotope below has VASP's error in a for the worst test with s-like spin, and for the worst with pure p or d spin, whose a comes from polarisation alone, where there was such a test. Those errors are percentages of the all-electron HSE06 value, and a positive one lies on the side away from zero. With p or d spin, much of r²SCAN's and PBEsol's difference from HSE06 in a is this error in the core's treatment, so b and the atoms' spins compare the functionals more fairly. The field gradients weren't tested in that way. Quadrupole couplings of B, Zn, Ga, Ge and In may be somewhat off. Searching 47 defects again, with three times the random moves, found a state that was over 0.1 eV lower at 5 of their 154 stable charges (3%), all in oxides.", "definitions": "Couplings are for H = S·A·I, with the state's whole spin S, and include the sign of the isotope's magnetic moment. The isotropic part a is the contact term. The axial part b is half of the dipolar principal value of largest size, so an axial tensor has a + 2b along its axis and a − b across it. At g = 2, 28.0 MHz splits a line by 1 mT. Vzz is the electric field gradient's principal value of largest size, and η is |Vxx − Vyy|/|Vzz|. In the methods other than HSE06, b and Vzz are from the principal values whose axes lie nearest to HSE06's. An atom's spin is the net spin, in electrons, of all the space that is nearer to it than to any other atom, so a vacancy's is shared among its neighbours. The parts by angular momentum are those within its PAW sphere, which misses much of a diffuse orbital and can take in some of a neighbour's. Places are in Å from the defect's middle. They and the axes are in the Cartesian frame of the primitive cell below. A small v is a vacancy.", "notes": ["The quadrupole coupling of Al may be somewhat too small, through its PAW file."], "structure_in_HSE06": {"in_words": "One Na lies on a 6-fold site of Al, with 6 O at 2.04 to 2.25 Å.", "atoms_as_element_x_y_z_spin": ["Na 0.00 0.00 0.00 0.01", "O 0.79 1.73 0.73 0.00", "O -1.91 -0.12 0.72 0.00", "O 1.11 -1.63 0.72 0.64", "O -0.81 -1.30 -1.59 0.01", "O 1.52 0.00 -1.61 0.00", "O -0.78 1.37 -1.60 0.00", "O 3.05 -2.62 0.65 0.28"]}, "spin_on_all_atoms_by_element": {"HSE06": {"Al": -0.01, "Na": 0.01, "O": 1.0}, "DD-PBE0": {"Al": -0.02, "Na": 0.01, "O": 1.0}, "r²SCAN": {"Al": -0.01, "Na": 0.01, "O": 1.0}, "PBEsol": {"Al": 0.0, "Na": 0.01, "O": 0.99}}, "isotopes": {"²³Na": {"I": "3/2", "γ/2π_MHz/T": 11.269, "Q_barn": 0.104, "natural_abundance_percent": 100.0, "tests_on_radicals": {"with s-like spin": {"all_electron_a_in_HSE06_MHz": 877, "VASP's_error_percent": {"HSE06": -3, "r²SCAN": -13, "PBEsol": -3}}}}, "¹⁷O": {"I": "5/2", "γ/2π_MHz/T": -5.774, "Q_barn": -0.0256, "natural_abundance_percent": 0.038, "tests_on_radicals": {"with s-like spin": {"all_electron_a_in_HSE06_MHz": -275, "VASP's_error_percent": {"HSE06": 3, "r²SCAN": 15, "PBEsol": 6}}, "with pure p spin": {"all_electron_a_in_HSE06_MHz": -58.8, "VASP's_error_percent": {"HSE06": 5, "r²SCAN": 69, "PBEsol": 19}}, "VASP's_error_in_b_in_HSE06_percent": 2}}, "²⁷Al": {"I": "5/2", "γ/2π_MHz/T": 11.103, "Q_barn": 0.1466, "natural_abundance_percent": 100.0, "tests_on_radicals": {"with s-like spin": {"all_electron_a_in_HSE06_MHz": 640, "VASP's_error_percent": {"HSE06": -1, "r²SCAN": -5, "PBEsol": 0}}, "with pure p spin": {"all_electron_a_in_HSE06_MHz": -118, "VASP's_error_percent": {"HSE06": 4, "r²SCAN": 11, "PBEsol": -4}}, "VASP's_error_in_b_in_HSE06_percent": 0}}}, "about_the_shells": "No symmetry was imposed on the runs. The approximate point group has those of the crystal's operations that keep the nearby atoms within 0.07 Å (0.2 Å in a flexible network, if its bonds match), and the main spins and their couplings within 15%, in HSE06 or on a mesh if one was run. Spins and tensors are averaged over it, since the supercell and its k-point often have less symmetry than the defect. Where they split like nuclei by more than that, the group found is too low. A shell is the nuclei of one element that lie about as far from the defect's middle and whose principal values match within about 5% of the largest, by symmetry or by chance. Its values are their mean, and its place, neighbours and axis are those of one of them. Only the defect's own atoms, those with the most spin and the most strongly coupled are given, and none that lies nearly as close to the defect's image in the next cell. The values are for one frozen structure, whose spin can be gathered on fewer atoms than ESR finds. A real centre that hops or tunnels between like distortions shows their average, and one on another of the host's sites may differ.", "approximate_point_group": "C1", "shells": [{"nucleus": "²³Na", "count": 1, "role": "the defect's own", "place_Å": "0.00 0.00 0.00", "from_the_nearest_atom_with_the_most_spin_Å": 2.1, "neighbours": "6 O at 2.04 to 2.25 Å", "spin_on_each_atom": {"HSE06": 0.013, "DD-PBE0": 0.014, "r²SCAN": 0.011, "PBEsol": 0.011}, "spin_in_its_sphere_in_HSE06": {"s": 0.001, "p": 0.005}, "isotropic_a_MHz": {"HSE06": 5.25, "DD-PBE0": 8.17, "r²SCAN": -4.65, "PBEsol": -7.61}, "axial_b_MHz": {"HSE06": 7.36, "DD-PBE0": 7.55, "r²SCAN": 7.04, "PBEsol": 6.24}, "principal_values_in_HSE06_MHz": [20.0, -2.12, -2.09], "axis_of_b_in_HSE06": "-0.49 0.76 -0.43", "quadrupole_coupling_eQVzz/h_MHz": {"HSE06": 5.9, "DD-PBE0": 6.09, "r²SCAN": 5.42, "PBEsol": 4.61}, "η_in_HSE06": 0.47}, {"nucleus": "¹⁷O", "count": 1, "role": "the one with the most spin in HSE06", "place_Å": "1.11 -1.63 0.72", "neighbours": "3 Al at 1.87 to 1.96 Å and 1 Na at 2.10 Å", "spin_on_each_atom": {"HSE06": 0.642, "DD-PBE0": 0.678, "r²SCAN": 0.57, "PBEsol": 0.476}, "spin_in_its_sphere_in_HSE06": {"s": 0.011, "p": 0.545}, "isotropic_a_MHz": {"HSE06": -50.4, "DD-PBE0": -55.8, "r²SCAN": -79.8, "PBEsol": -26.4}, "core's_part_of_a_in_HSE06_MHz": 87.5, "axial_b_MHz": {"HSE06": -104, "DD-PBE0": -110, "r²SCAN": -93.3, "PBEsol": -76.0}, "principal_values_in_HSE06_MHz": [-259, 54.2, 53.7], "axis_of_b_in_HSE06": "-0.69 0.72 0.03", "quadrupole_coupling_eQVzz/h_MHz": {"HSE06": -10.7, "DD-PBE0": -11.5, "r²SCAN": -8.99, "PBEsol": -6.72}, "η_in_HSE06": 0.22}, {"nucleus": "¹⁷O", "count": 1, "place_Å": "3.05 -2.62 0.65", "from_the_nearest_atom_with_the_most_spin_Å": 2.18, "neighbours": "4 Al at 1.87 to 2.04 Å", "spin_on_each_atom": {"HSE06": 0.276, "DD-PBE0": 0.263, "r²SCAN": 0.267, "PBEsol": 0.251}, "spin_in_its_sphere_in_HSE06": {"s": 0.008, "p": 0.24}, "isotropic_a_MHz": {"HSE06": -52.6, "DD-PBE0": -57.5, "r²SCAN": -59.9, "PBEsol": -33.4}, "core's_part_of_a_in_HSE06_MHz": 38.9, "axial_b_MHz": {"HSE06": -46.7, "DD-PBE0": -45.0, "r²SCAN": -45.0, "PBEsol": -40.5}, "principal_values_in_HSE06_MHz": [-146, -5.96, -5.69], "axis_of_b_in_HSE06": "0.89 -0.42 -0.20", "quadrupole_coupling_eQVzz/h_MHz": {"HSE06": -4.92, "DD-PBE0": -4.71, "r²SCAN": -4.57, "PBEsol": -4.02}, "η_in_HSE06": 0.75}, {"nucleus": "²⁷Al", "count": 1, "place_Å": "2.38 -1.33 2.07", "from_the_nearest_atom_with_the_most_spin_Å": 1.88, "neighbours": "6 O at 1.81 to 2.04 Å", "spin_on_each_atom": {"HSE06": -0.007, "DD-PBE0": -0.009, "r²SCAN": -0.006, "PBEsol": -0.003}, "spin_in_its_sphere_in_HSE06": {"s": -0.003, "p": -0.004, "d": -0.001}, "isotropic_a_MHz": {"HSE06": -25.9, "DD-PBE0": -27.8, "r²SCAN": -21.0, "PBEsol": -17.1}, "axial_b_MHz": {"HSE06": 0.89, "DD-PBE0": 1.0, "r²SCAN": 0.63, "PBEsol": 0.49}, "principal_values_in_HSE06_MHz": [-26.9, -26.7, -24.1], "axis_of_b_in_HSE06": "0.85 -0.07 0.53", "quadrupole_coupling_eQVzz/h_MHz": {"HSE06": -4.81, "DD-PBE0": -4.66, "r²SCAN": -4.99, "PBEsol": -5.42}, "η_in_HSE06": 0.83}, {"nucleus": "²⁷Al", "count": 1, "place_Å": "-0.07 -2.81 1.57", "from_the_nearest_atom_with_the_most_spin_Å": 1.87, "neighbours": "6 O at 1.84 to 2.01 Å", "spin_on_each_atom": {"HSE06": -0.004, "DD-PBE0": -0.004, "r²SCAN": -0.005, "PBEsol": -0.003}, "spin_in_its_sphere_in_HSE06": {"s": -0.002, "p": -0.004, "d": -0.001}, "isotropic_a_MHz": {"HSE06": -16.8, "DD-PBE0": -17.4, "r²SCAN": -16.6, "PBEsol": -13.5}, "axial_b_MHz": {"HSE06": 1.06, "DD-PBE0": 1.08, "r²SCAN": 0.85, "PBEsol": 0.77}, "principal_values_in_HSE06_MHz": [-18.0, -17.7, -14.7], "axis_of_b_in_HSE06": "0.71 0.57 -0.41", "quadrupole_coupling_eQVzz/h_MHz": {"HSE06": -2.09, "DD-PBE0": -2.14, "r²SCAN": -1.98, "PBEsol": -2.15}, "η_in_HSE06": 0.49}, {"nucleus": "²⁷Al", "count": 1, "place_Å": "2.36 -1.30 -0.75", "from_the_nearest_atom_with_the_most_spin_Å": 1.96, "neighbours": "6 O at 1.78 to 2.03 Å", "spin_on_each_atom": {"HSE06": -0.007, "DD-PBE0": -0.007, "r²SCAN": -0.006, "PBEsol": -0.004}, "spin_in_its_sphere_in_HSE06": {"s": -0.002, "p": -0.003, "d": -0.002}, "isotropic_a_MHz": {"HSE06": -14.9, "DD-PBE0": -15.8, "r²SCAN": -12.9, "PBEsol": -11.7}, "axial_b_MHz": {"HSE06": 0.88, "DD-PBE0": 0.92, "r²SCAN": 0.73, "PBEsol": 0.67}, "principal_values_in_HSE06_MHz": [-16.1, -15.5, -13.2], "axis_of_b_in_HSE06": "-0.64 -0.12 0.76", "quadrupole_coupling_eQVzz/h_MHz": {"HSE06": 4.42, "DD-PBE0": 4.51, "r²SCAN": 4.18, "PBEsol": 4.17}, "η_in_HSE06": 0.93}, {"nucleus": "¹⁷O", "count": 1, "place_Å": "-0.74 -1.46 2.80", "from_the_nearest_atom_with_the_most_spin_Å": 2.78, "neighbours": "4 Al at 1.87 to 2.00 Å", "spin_on_each_atom": {"HSE06": 0.017, "DD-PBE0": 0.015, "r²SCAN": 0.023, "PBEsol": 0.025}, "spin_in_its_sphere_in_HSE06": {"p": 0.016}, "isotropic_a_MHz": {"HSE06": -2.8, "DD-PBE0": -2.98, "r²SCAN": -3.64, "PBEsol": -1.6}, "core's_part_of_a_in_HSE06_MHz": 2.59, "axial_b_MHz": {"HSE06": -3.39, "DD-PBE0": -3.02, "r²SCAN": -4.29, "PBEsol": -4.31}, "principal_values_in_HSE06_MHz": [-9.59, 0.6, 0.58], "axis_of_b_in_HSE06": "-0.66 -0.04 0.75", "quadrupole_coupling_eQVzz/h_MHz": {"HSE06": 1.87, "DD-PBE0": 1.88, "r²SCAN": 1.73, "PBEsol": 1.79}, "η_in_HSE06": 0.44}, {"nucleus": "²⁷Al", "count": 1, "place_Å": "2.32 -4.12 -0.20", "from_the_nearest_atom_with_the_most_spin_Å": 2.92, "neighbours": "6 O at 1.86 to 1.97 Å", "spin_on_each_atom": {"HSE06": -0.003, "DD-PBE0": -0.003, "r²SCAN": -0.003, "PBEsol": -0.002}, "spin_in_its_sphere_in_HSE06": {"s": -0.001, "p": -0.001}, "isotropic_a_MHz": {"HSE06": -6.6, "DD-PBE0": -6.43, "r²SCAN": -7.07, "PBEsol": -6.46}, "axial_b_MHz": {"HSE06": 0.69, "DD-PBE0": 0.7, "r²SCAN": 0.62, "PBEsol": 0.54}, "principal_values_in_HSE06_MHz": [-7.59, -6.97, -5.23], "axis_of_b_in_HSE06": "-0.19 0.91 0.37", "quadrupole_coupling_eQVzz/h_MHz": {"HSE06": 1.3, "DD-PBE0": 1.33, "r²SCAN": 1.25, "PBEsol": 1.27}, "η_in_HSE06": 0.14}], "agreement_between_methods": {"about": "Each is against HSE06. The overlap is 1 − Σ|s − s′|/Σ(|s| + |s′|) over all atoms, and is 1 where their spins are the same. The counts and the mean are over the shells above that have a principal value of 5 MHz or more in HSE06, and the mean is of the changes' sizes, in the principal value whose axis lies nearest to that of HSE06's largest.", "DD-PBE0": {"overlap_of_the_atoms'_spins": 0.97, "shells_with_the_same_sign_of_a": "8 of 8", "same_strongest_shell": true, "mean_change_in_the_largest_principal_value_percent": 6}, "r²SCAN": {"overlap_of_the_atoms'_spins": 0.92, "shells_with_the_same_sign_of_a": "7 of 8", "same_strongest_shell": true, "mean_change_in_the_largest_principal_value_percent": 16}, "PBEsol": {"overlap_of_the_atoms'_spins": 0.81, "shells_with_the_same_sign_of_a": "7 of 8", "same_strongest_shell": true, "mean_change_in_the_largest_principal_value_percent": 27}}, "host_crystal": {"space_group": "R-3c", "primitive_cell_Å": ["-4.7596 0.0000 0.0000", "2.3798 -4.1219 0.0000", "-2.3798 1.3740 4.3321"], "supercell_matrix": [[-2, -3, -1], [0, 2, -1], [3, 0, -1]], "nearest_image_Å": 12.7}, "run_times": ["a rough start in PBEsol or PBEsol+U, an HSE06 relaxation, and the couplings in HSE06 and then in the three other methods, in VASP (190 atoms): 4,236 s on 16 vCPUs (AMD EPYC)."]}